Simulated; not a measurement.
{"formula": "Sc8CSe3S4", "space_group": "R-3m", "property": "orbital make-up of the electronic states", "method": {"name": "r²SCAN, with Löwdin's projections of the states", "program": "our DFT code", "known_error": "In our tests on 61 crystals, our DFT code and VASP agreed within 0.05 eV on a centre and 1 point on a share nine times in ten, but another choice of orbitals often changes a share by 10 to 60% of itself, and typically moves a centre by 0.1 eV, or by 0.3 for an early metal's d and 0.7 for a metal's p."}, "notes": ["Our DFT code projects the states on free atoms' orbitals, made orthogonal by Löwdin's method, and our own script averages over energy, so counts and shares are approximate.", "A shell's centre is the mean energy of the middle 80% of its filled states, over all its element's atoms, and its marks are the means around their 10% and 90% points. Its count includes its share of the bonds, so a formally empty shell has one too.", "Energies are from the Fermi level, and states are counted down to −17 eV. A shell may have gaps between its marks, so its centre is a mean and needn't be a level. Weight in a distant band can pull a mark far out, and the centre too.", "Densities of states are of both spins, and are converged to about 5%, except beside narrow peaks and in dips. Those at the Fermi level are averaged over about 0.1 eV, so beside a steep edge they take in its tail.", "The rest of the states lies in shells that aren't named, such as most elements' outer s, or in no orbital, as between the atoms. Most metals' empty p shells aren't projected on, so their neighbours' counts and shares take in part of that weight.", "The d shell of Sc is wide enough to take in part of the neighbours' states, so its weight in the filled states and at the Fermi level can be too high.", "These states are calculated without spin–orbit coupling, which would split Se 4p."], "values": {"filled_shells": {"Sc 3d": {"electrons_per_atom": 1.9, "centre_eV": -3.48, "lower_mark_eV": null, "upper_mark_eV": -0.3}, "C 2p": {"electrons_per_atom": 3.5, "centre_eV": -2.92, "lower_mark_eV": -3.9, "upper_mark_eV": -2.5}, "Se 4p": {"electrons_per_atom": 4.7, "centre_eV": -5.04, "lower_mark_eV": -6.5, "upper_mark_eV": -3.6}, "S 3p": {"electrons_per_atom": 4.8, "centre_eV": -5.33, "lower_mark_eV": -6.8, "upper_mark_eV": -3.4}}, "states_at_the_fermi_level_per_eV_per_atom": 0.44, "mean_states_per_eV_per_atom_in_ranges_from_the_fermi_level": {"−1.5 to 0 eV": 0.24, "−0.3 to 0 eV": 0.36, "0 to 0.3 eV": 0.46, "0 to 1.5 eV": 0.76}, "shares_at_the_fermi_level_percent": {"Sc 3d": 87, "S 3p": 3, "Se 4p": 3, "C 2p": 1, "the rest": 6}, "states_at_the_fermi_level_per_eV_per_atom_of_its_element": {"Sc 3d": 0.76, "C 2p": 0.045, "Se 4p": 0.064, "S 3p": 0.059}}, "structure": {"cell": {"a": 7.469, "c": 18.037}, "sites": [["Sc", "6c", 0, 0, 0.2416], ["Sc", "18h", 0.1461, 0.8539, 0.0786], ["C", "3a", 0, 0, 0], ["Se", "9e", 0.5, 0, 0], ["S", "3b", 0, 0, 0.5], ["S", "9d", 0.5, 0, 0.5]], "relaxed_in": "r²SCAN", "starting_structure": "a calculated one from the Alexandria database"}, "ground_state": {"method": "r²SCAN", "program": "our DFT code", "energy_above_hull_meV_per_atom": 48, "magnetic_order": "none"}, "notes_on_the_results": {"notes": ["Part of Sc 3d lies far down, among the s bands, which pull its lower mark down to −9.5 eV, so that isn't given as a value.", "Within 1.5 eV of the Fermi level the density of states, per eV and atom and averaged over about 0.1 eV, is highest (1.36) at the upper end of that range. Within 1.5 eV of the Fermi level it is lowest (0.075) at the lower end of that range."]}, "run_times": {"this_property": ["Our DFT code, r²SCAN single point with density of states (16 atoms, 6×6×6 k-mesh, 11×11×11 k-mesh for the density of states): 51 s on 16 vCPUs (Intel Xeon)."]}}